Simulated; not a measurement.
{"material": "amorphous Nb₂₇Te₇₃ oxide", "nominal_atomic_percent": {"Nb": 8.61, "O": 68.1, "Te": 23.29}, "how_its_cells_were_made": "The learned potential PET-MAD-S 1.6 cooled 6 melts of about 98 atoms (starting temperature 3200 to 3600 K) at 70 to 79 K/ps, with its pressure corrected to DFT's, to 45% of their starting temperature, and then to 300 K in a few ps. VASP, in r²SCAN+rVV10 without spin, then relaxed each glass's atoms and volume at 0 K. Springs kept the hot anions from pairing. So fast a quench leaves more disorder than a real glass has, and the composition may really crystallise or unmix.", "cell": "Number 5 of 6. One cell's values scatter about the glass's.", "atoms_in_the_cell": {"Nb": 8, "O": 66, "Te": 23}, "structure": {"method": "A learned potential's quench, last relaxed in r²SCAN+rVV10 by our DFT code.", "cubic_cell_side_angstrom": 11.463, "positions_angstrom": {"Nb": [[4.52, 0.19, 6.23], [1.19, 4.36, 8.11], [4.87, 5.71, 4.49], [9.84, 6.79, 2.28], [11.25, 9.55, 7.88], [5.35, 7.51, 8.46], [7.99, 4.81, 4.6], [2.26, 1.79, 0.58]], "O": [[1.25, 6.13, 8.95], [7.66, 2.94, 0.91], [1.66, 3.3, 1.73], [10.8, 8.64, 2.26], [6.24, 6.89, 10.54], [6.95, 3.52, 3.47], [5.62, 10.13, 0.89], [8.51, 9.88, 5.24], [3.35, 11.21, 7.83], [3.51, 1.06, 1.86], [6.14, 5.15, 1.12], [8.84, 5.34, 2.89], [9.91, 4.06, 11.22], [2.93, 3.82, 8.81], [11.16, 5.27, 6.94], [9.46, 3.39, 4.4], [10.79, 11.37, 1.82], [3.46, 8.52, 7.99], [10.82, 1.15, 4.5], [4.9, 7.35, 6.46], [3.76, 7.2, 4.23], [8.2, 3.97, 9.0], [7.3, 10.72, 10.1], [4.45, 4.47, 3.14], [9.35, 1.2, 11.38], [1.63, 11.34, 0.5], [4.52, 0.46, 4.25], [3.64, 4.7, 5.75], [8.56, 9.9, 0.99], [1.37, 3.35, 6.39], [3.81, 1.86, 6.38], [0.06, 5.87, 2.21], [6.56, 6.3, 3.84], [8.97, 6.3, 5.34], [7.2, 8.58, 8.39], [1.0, 8.8, 9.18], [0.67, 11.27, 8.78], [5.45, 1.08, 10.91], [3.6, 9.79, 5.41], [6.17, 10.16, 5.93], [6.75, 6.03, 8.01], [9.66, 9.75, 9.16], [1.76, 11.44, 3.64], [6.17, 9.22, 3.36], [0.27, 1.89, 0.15], [8.24, 1.13, 5.55], [0.18, 3.27, 8.96], [1.43, 0.6, 6.1], [8.56, 8.12, 3.29], [6.11, 0.83, 7.06], [2.65, 7.81, 10.8], [8.29, 3.95, 6.48], [6.25, 4.85, 5.71], [4.91, 8.93, 9.8], [3.65, 3.15, 0.01], [4.24, 6.24, 9.11], [10.49, 10.98, 6.7], [9.25, 6.83, 0.63], [1.56, 5.41, 0.04], [2.68, 1.38, 10.13], [1.04, 9.44, 6.47], [9.74, 6.26, 9.56], [4.55, 7.63, 1.49], [10.39, 7.93, 7.26], [1.51, 4.63, 4.01], [5.53, 4.21, 10.11]], "Te": [[5.92, 3.45, 1.93], [0.27, 10.93, 5.11], [9.6, 6.2, 7.29], [6.2, 8.36, 1.56], [1.83, 5.16, 2.1], [3.43, 10.98, 3.02], [7.27, 8.47, 4.78], [7.69, 11.08, 6.69], [6.73, 4.18, 7.64], [6.77, 0.14, 0.28], [11.21, 0.06, 11.42], [4.25, 2.67, 9.7], [2.59, 3.33, 4.96], [9.85, 2.19, 5.77], [3.12, 8.08, 5.98], [0.9, 6.94, 10.59], [1.87, 0.99, 7.98], [8.49, 5.19, 10.49], [8.16, 8.99, 9.96], [3.03, 9.38, 9.69], [9.56, 10.03, 2.56], [9.55, 2.7, 1.05], [4.83, 5.76, 11.09]]}}, "density": {"method": "The volume that VASP's r²SCAN+rVV10 gave after the learned potential's quench.", "known_error": "It was 4% from the measured density (root mean square) in 45 oxide glasses and dense films.", "g_per_cm3": 5.22}, "thermal_conductivity": {"method": "Calculated by the harmonic theory of Allen and Feldman, in r²SCAN+rVV10 without spin, by our plane-wave PAW DFT code. That relaxed the cell's atoms again at its volume, to 0.003 eV/Å, and found its force constants by perturbation theory, at 500 eV and Γ. They were interpolated to 4×4×4 wavevectors, with the long-ranged forces of the Born charges. A mode's diffusivity sums its couplings to the others by the heat flux, and we gave that sum's delta function a Gaussian's standard deviation of 1 meV, which is four spacings of the lower half of the modes. The modes have Bose–Einstein statistics, and the structure is frozen at every temperature. Anharmonicity, the long free paths of sound waves, any electrons' heat and a film's interfaces are left out.", "known_error": "It usually reads low, and it failed its check on films. For about 55 bulk oxide glasses at room temperature, it gave a median 0.8 of the measured value, and 0.65 to 1.1 for eight in ten. About a quarter of those were measured as diffusivities, which we multiplied by our own heat capacities. For 19 oxide and nitride films the median was 0.8 too, but that range was 0.5 to 1.6, and it predicted the changes between one laboratory's films no better than assuming none. In–Zn and In–Ga–Zn oxides read 0.45 to 0.75, and no oxide of Hf or Zr could be checked. Other temperatures are nearly unchecked, and the cold values can be much lower still, as Si₃N₄'s was at 100 K.", "at_300_k_w_per_m_k": 0.528, "along_x_y_and_z_at_300_k_w_per_m_k": [0.551, 0.503, 0.531], "by_temperature_w_per_m_k": {"100 K": 0.293, "150 K": 0.382, "200 K": 0.446, "250 K": 0.494, "300 K": 0.528, "400 K": 0.573, "500 K": 0.598, "600 K": 0.614}}, "dielectric_response": {"method": "Perturbation theory in r²SCAN+rVV10 by our DFT code, on a shifted 2×2×2 mesh, with the ions' part from the harmonic modes at Γ. One soft mode can dominate that part in a cell.", "known_error": "These weren't themselves checked against measurements. In 356 oxide cells both constants were a median 2% above those of a method in VASP, whose static constant erred by about 25% against measured oxides. That one was 1.6 to 1.8 times too high for five of nine films with much La or Zr, and only 0.4 to 0.6 of the four highest measured constants, those of Nb₂O₅, SrTa₂O₆, LaLuO₃ and a bismuth borate.", "electronic_dielectric_constant": 4.54, "static_dielectric_constant": 21.4, "mean_born_charges_e": {"Nb": 5.95, "O": -2.27, "Te": 4.45}}, "run_times": ["r²SCAN+rVV10 relaxation, perturbation theory with a field and Allen–Feldman sums in our DFT code (97 atoms): 716 s on 16 vCPUs (AMD EPYC)."]}